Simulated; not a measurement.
{"formula": "Cs3LaNp2Te6", "space_group": "C2/m", "property": "orbital make-up of the electronic states", "method": {"name": "r²SCAN+rVV10, with Löwdin's projections of the states", "program": "our DFT code", "known_error": "In our tests on 61 crystals, our DFT code and VASP agreed within 0.05 eV on a centre and 1 point on a share nine times in ten, but another choice of orbitals often changes a share by 10 to 60% of itself, and typically moves a centre by 0.1 eV, or by 0.3 for an early metal's d and 0.7 for a metal's p."}, "notes": ["Our DFT code projects the states on free atoms' orbitals, made orthogonal by Löwdin's method, and our own script averages over energy, so counts and shares are approximate.", "A shell's centre is the mean energy of the middle 80% of its filled states, over all its element's atoms, and its marks are the means around their 10% and 90% points. Its count includes its share of the bonds, so a formally empty shell has one too.", "Energies are from the valence-band top, and states are counted down to −12 eV, or −17 for Cs 5p, La 5d, Np 6d, Te 5s and Te 5p. A shell may have gaps between its marks, so its centre is a mean and needn't be a level. Weight in a distant band can pull a mark far out, and the centre too.", "In reality the 5f states of Np are much changed by spin–orbit coupling and by correlation, which are left out, so their figures are only a rough guide.", "The shares of the highest filled and the lowest empty state are means over any states that are degenerate with them. Those within 0.3 eV can differ, since a flatter band nearby can outweigh that state.", "The rest of the states lies in shells that aren't named, such as most elements' outer s, or in no orbital, as between the atoms. Most metals' empty p shells aren't projected on, so their neighbours' counts and shares take in part of that weight.", "The empty d shell of Cs isn't projected on, so the other atoms' shares take in part of that weight.", "The d shells of La and Np are wide enough to take in part of the neighbours' states, so their weight in the filled states can be too high.", "The f shell of La is empty in the free atom, so its count is mixed in from other states, and its weight in the filled states depends much on the projection.", "These states are calculated without spin–orbit coupling, which would split Cs 5p and Te 5p.", "The remaining notes are on the crystal's structure and ground state.", "A partly filled 5f shell has several states in r²SCAN, and a calculation can end in one that is up to 0.1 eV per atom above the lowest, with another gap and another ranking of the magnetic orders.", "The ground state's moments on neptunium are the spins alone, without the orbital moments that spin–orbit coupling brings. The real moments on neptunium, and their order, may be quite different, or they may vanish.", "With moments on an open 5f shell, the gap in r²SCAN+rVV10 was typically one to two thirds of HSE06's in our tests, both without spin–orbit coupling, which may narrow them.", "With spin–orbit coupling a gap in r²SCAN+rVV10 is usually too narrow, so it needn't be nearer the real one than the gap without.", "r²SCAN+rVV10 can choose the wrong magnetic order, or give one to a crystal that really has none."], "caution": "The crystal's structure or ground state is in some doubt; see the notes after the results.", "values": {"filled_shells": {"Cs 5p": {"electrons_per_atom": 6.0, "centre_eV": -8.98, "lower_mark_eV": -9.4, "upper_mark_eV": -8.8}, "La 5d": {"electrons_per_atom": 1.8, "centre_eV": null, "lower_mark_eV": null, "upper_mark_eV": -1.4}, "La 4f": {"electrons_per_atom": 0.2, "centre_eV": -1.36, "lower_mark_eV": -3.4, "upper_mark_eV": -0.5}, "Np 6d": {"electrons_per_atom": 1.9, "centre_eV": null, "lower_mark_eV": null, "upper_mark_eV": -1.6}, "Np 5f": {"electrons_per_atom": 4.2, "centre_eV": -0.49, "lower_mark_eV": -1.4, "upper_mark_eV": -0.2}, "Te 5s": {"electrons_per_atom": 1.7, "centre_eV": -10.43, "lower_mark_eV": -10.7, "upper_mark_eV": -9.5}, "Te 5p": {"electrons_per_atom": 4.7, "centre_eV": -1.91, "lower_mark_eV": -2.9, "upper_mark_eV": -1.1}}, "shares_within_0.3_eV_of_the_valence_band_top_percent": {"Np 5f": 76, "Te 5p": 19, "La 5d": 2, "Np 6d": 1, "La 4f": 1, "the rest": 2}, "shares_within_0.3_eV_of_the_conduction_band_bottom_percent": {"Np 6d": 31, "Np 5f": 26, "La 5d": 21, "Te 5p": 5, "La 4f": 1, "the rest": 17}, "shares_of_the_highest_filled_state_percent": {"Np 5f": 59, "Te 5p": 34, "La 5d": 2, "La 4f": 2, "Np 6d": 1, "the rest": 1}, "shares_of_the_lowest_empty_state_percent": {"Np 6d": 44, "La 5d": 26, "Te 5p": 5, "the rest": 25}}, "structure": {"cell": {"a": 8.066, "b": 13.998, "c": 9.265, "beta": 106.98}, "sites": [["Cs", "2a", 0, 0, 0], ["Cs", "4g", 0, 0.3352, 0], ["La", "2d", 0, 0.5, 0.5], ["Np", "4h", 0, 0.1668, 0.5], ["Te", "4i", 0.2265, 0, 0.6958], ["Te", "8j", 0.2349, 0.3309, 0.6969]], "relaxed_in": "r²SCAN+rVV10", "starting_structure": "a calculated one from the Alexandria database"}, "ground_state": {"method": "r²SCAN+rVV10", "program": "our DFT code", "energy_above_hull_meV_per_atom": 0, "magnetic_order": "antiferromagnetic"}, "notes_on_the_results": {"notes": ["Part of La 5d lies far down, among the s bands, which pull its lower mark down to −8.8 eV, and can pull its centre too, which comes out at −2.61 eV, so neither is given as a value.", "Part of Np 6d lies far down, among the s bands, which pull its lower mark down to −10.3 eV, and can pull its centre too, which comes out at −2.97 eV, so neither is given as a value.", "The highest energy at which Cs 5p holds most of the states is −8.61 eV, and the next band begins 5.15 eV above that.", "The remaining notes are on the crystal's structure and ground state.", "In its magnetic order, a distortion strains the crystal by up to 0.2%, which is averaged out in the structure that is given.", "The ground state's band edges weren't searched for again with spin–orbit coupling, so its gap with that may be too wide."]}, "run_times": {"this_property": ["Our DFT code, r²SCAN+rVV10 single point with density of states (24 atoms, 36 k-points, 196-point k-mesh for the density of states, spin-polarised): 11 min on 16 vCPUs (Intel Xeon)."]}}